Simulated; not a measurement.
{"material": "amorphous SiO₂/largely crystalline HfO₂ with an oxide layer of 75% Pm and 25% W", "family": "dipole layers between amorphous silica and largely crystalline hafnia", "design": {"dopant": "W", "codopant": "Pm", "share": 75}, "added_cations_1e14_per_cm2": {"Pm": 5.44, "W": 1.81}, "method": "Learned potentials made this structure. NEP89 quenched the two films, and PET-MAD relaxed them, and then, with every mass set to 25 u, melted the middle of the stack at 5000 K, held it at 3200 K for 4.5 ps, cooled it to 1400 K in 9 ps and then to 100 K, and relaxed it. r²SCAN in our DFT code at 500 eV (PAW, Γ point, dipole correction) then relaxed it for up to 12 steps, towards 0.12 eV/Å. Atoms tagged 0 stayed where the potentials put them, and those tagged 2 moved as one body. The undoped stacks' and crystalline oxides' values were calculated beforehand in our DFT code, with the same PAW files. A threshold shift is the vacuum step of a blank, which is the same stack with a layer of HfO₂, less this stack's. The learned potential is poor for open 4f shells, so it melted La in place of Pm, and only the DFT relaxation tells the two apart. There Pm is trivalent, with its 4f electrons held in the core, so their levels are left out of the gap.", "check_against_measurements": "This method missed its check: for six elements, differences between mean shifts were 0.32 V off, where 0.25 was allowed and predicting no change gives 0.44. That supports a large change's direction, and not its size. The other quantities are unchecked. No measured shift was compared for Pm. No measured shift was compared for W.", "limits": "There is no silicon channel, gate metal or fixed charge, and the layer was put at the interface by hand. The potentials have no explicit long-range electrostatics. PET-MAD's energies favour large dipoles more than r²SCAN's do, so it probably exaggerates differences between layers. The slab's free faces can set its gap. The melt's height is fixed by an assumed volume for each oxide, which the added thickness mostly repeats.", "note": "This is one small glass. Its step scatters from glass to glass by 0.6 to 1.2 V, depending on the layer, so only the mean of many is a prediction. A state's shares are as our DFT code divides it among the atoms, and another division would give other shares.", "caution": "Some of these results are doubtful; see the notes after them.", "zero_of_the_shifts": "The blank only adds HfO₂ to HfO₂, which should shift nothing, yet its vacuum step lies 0.26 ± 0.05 V from that of the stack with no layer, for an unknown cause. So the zero of these shifts is unsure by about that much, and those from the blank were mostly more negative than the measured ones.", "threshold_shift_of_all_cells_V": {"mean": -0.418, "standard_error": 0.075, "cells": 128, "mean_from_the_stack_with_no_layer": -0.153}, "r2SCAN": {"vacuum_step_hafnia_less_silica_eV": -1.105, "slab_gap_eV": 3.708, "highest_filled_state_shares": {"O": 0.93, "Si": 0.0, "Hf": 0.05, "Pm": 0.01, "W": 0.0}, "lowest_empty_state_shares": {"O": 0.39, "Si": 0.01, "Hf": 0.03, "Pm": 0.05, "W": 0.52}, "threshold_shift_V": -0.191, "largest_force_left_eV_per_angstrom": 0.09, "dopants": {"Pm": {"effective_coordination_number": 6.01, "oxygen_bond_angstrom": 2.401, "share_of_its_oxygens_on_Si": 0.29, "share_of_its_oxygens_on_Hf": 0.63}, "W": {"effective_coordination_number": 4.02, "oxygen_bond_angstrom": 1.793, "share_of_its_oxygens_on_Si": 0.12, "share_of_its_oxygens_on_Hf": 0.25}}, "Si_O_Si_bridges": 43, "oxygens_on_one_Si": 10, "O_O_bonds": 0}, "structure_from_the_learned_potentials": {"cell_angstrom": [10.5, 10.5, 30.0], "elements": "O O Si O O O O Si O O O Si O O O Si O Si Si O O O O O O O Si O Si Si O O O Si O O Si O Si O Si O O O O Si O O Si O Si O O O O Si O O Si O O Si Si O O Si Si O Si Si O O O O Hf O O O O O O O O O Hf Hf O Hf Hf O O Hf O Hf O O O Hf O Hf Hf O O O O O O Hf Hf O O O Hf Hf O O Hf O Hf O O Hf O O O Hf O O O O Hf Hf O Hf O O O Hf O O O O Hf Hf O Pm O W O Pm O O O O O O Pm Pm O Pm O O W O O Pm O", "tags": "10001001100001100100101100100110101011111001100111110011100001001111001122121112221222121112211211212121222122111212121122221221111222112111212111111111111111111111111", "positions_angstrom": [[6.407, 9.06, 10.062], [10.329, 9.98, 5.633], [3.38, 1.358, 6.336], [6.757, 5.049, 8.53], [0.692, 9.357, 10.177], [6.169, 8.656, 5.832], [4.841, 9.188, 8.015], [4.867, 9.183, 13.324], [5.012, 5.522, 12.82], [3.032, 5.545, 5.408], [8.821, 7.913, 5.709], [7.364, 7.682, 6.376], [7.902, 3.769, 6.561], [8.445, 7.452, 10.521], [3.418, 1.821, 10.661], [0.332, 0.782, 6.451], [10.494, 8.426, 7.741], [4.324, 2.049, 9.283], [10.331, 9.633, 8.83], [9.469, 2.91, 8.557], [8.958, 4.952, 10.296], [4.723, 3.605, 9.157], [7.623, 5.825, 12.456], [5.542, 0.96, 9.395], [10.488, 4.592, 6.853], [1.016, 7.548, 5.442], [9.966, 3.81, 9.812], [3.54, 8.05, 6.07], [9.413, 3.357, 6.996], [4.386, 6.549, 11.714], [9.973, 0.433, 11.853], [0.295, 0.471, 8.055], [10.362, 2.935, 11.135], [10.304, 8.426, 6.111], [5.048, 6.117, 10.25], [1.853, 0.997, 6.015], [0.598, 9.811, 11.734], [6.185, 9.563, 14.099], [3.42, 0.344, 11.394], [6.584, 3.824, 13.973], [9.546, 1.944, 12.23], [9.912, 2.078, 6.129], [6.963, 6.157, 6.072], [6.331, 4.03, 11.147], [0.866, 4.565, 9.351], [3.625, 4.202, 6.174], [1.872, 6.428, 7.573], [2.022, 0.023, 12.147], [7.768, 8.454, 9.446], [3.768, 9.757, 10.245], [5.75, 4.716, 9.788], [10.208, 2.447, 13.658], [3.558, 1.579, 7.943], [3.666, 2.724, 5.484], [4.565, 0.185, 12.531], [5.17, 9.858, 9.424], [3.355, 1.141, 15.214], [4.324, 0.111, 5.869], [2.386, 6.914, 6.089], [5.187, 4.408, 6.541], [7.48, 7.823, 7.976], [8.815, 6.142, 11.417], [4.714, 9.126, 6.414], [2.556, 3.998, 7.397], [0.344, 8.63, 12.794], [10.048, 1.585, 15.092], [6.432, 4.725, 12.67], [4.056, 1.752, 19.52], [6.7, 4.818, 6.918], [1.29, 4.928, 7.809], [10.189, 6.189, 12.274], [8.773, 9.712, 9.237], [6.428, 5.766, 24.528], [1.178, 8.52, 22.767], [10.414, 1.776, 18.161], [1.169, 5.793, 22.576], [10.4, 7.246, 20.416], [9.562, 1.943, 20.283], [4.57, 5.314, 16.073], [4.682, 8.522, 22.756], [4.68, 0.547, 22.571], [6.428, 0.516, 24.523], [1.002, 3.22, 18.969], [2.925, 5.768, 24.522], [9.93, 9.64, 23.065], [8.176, 1.803, 24.16], [4.503, 8.568, 19.505], [8.177, 7.052, 24.158], [4.106, 1.04, 17.028], [7.036, 1.784, 19.766], [8.714, 0.397, 18.239], [4.678, 1.805, 24.154], [4.676, 3.271, 22.765], [4.837, 3.704, 19.688], [8.133, 5.525, 18.984], [9.928, 8.205, 24.592], [6.087, 7.298, 17.339], [8.432, 0.175, 20.292], [6.426, 8.208, 24.58], [4.44, 6.833, 20.71], [4.677, 7.057, 24.149], [10.077, 9.783, 21.014], [6.425, 2.957, 24.589], [3.047, 4.077, 20.914], [1.174, 3.268, 22.765], [9.925, 5.763, 24.528], [8.184, 8.517, 22.767], [2.179, 10.065, 15.074], [9.923, 4.387, 23.058], [9.924, 2.955, 24.585], [6.514, 9.886, 20.919], [9.656, 4.657, 20.919], [8.506, 6.703, 20.541], [2.924, 4.388, 23.058], [5.705, 10.455, 18.299], [2.931, 8.207, 24.579], [4.722, 0.023, 20.285], [9.931, 0.515, 24.537], [8.228, 3.544, 19.93], [1.682, 7.729, 18.486], [2.925, 2.956, 24.585], [2.931, 9.64, 23.054], [8.183, 0.541, 22.58], [4.679, 5.792, 22.572], [2.584, 7.347, 20.891], [1.176, 1.804, 24.157], [2.932, 0.516, 24.522], [1.056, 0.298, 18.982], [8.315, 8.57, 19.484], [6.374, 4.203, 20.884], [6.461, 8.49, 18.828], [6.428, 4.389, 23.059], [8.174, 3.264, 22.765], [1.174, 7.054, 24.156], [8.672, 3.091, 17.962], [6.441, 7.168, 20.478], [8.175, 5.792, 22.576], [1.239, 8.815, 20.078], [5.828, 1.542, 16.223], [2.859, 10.024, 20.936], [1.173, 0.545, 22.576], [4.232, 5.594, 19.162], [6.434, 9.64, 23.054], [7.247, 1.645, 17.639], [2.81, 6.268, 11.674], [1.625, 4.585, 12.428], [7.986, 2.004, 12.247], [3.126, 4.277, 16.1], [1.168, 5.791, 14.29], [7.002, 5.294, 16.846], [2.76, 3.767, 14.451], [6.094, 3.578, 18.1], [3.428, 2.962, 17.31], [3.022, 9.815, 16.934], [4.86, 8.033, 12.164], [0.434, 2.226, 16.292], [3.398, 7.512, 17.109], [1.749, 1.87, 20.669], [0.297, 0.184, 14.774], [6.556, 1.404, 13.921], [9.188, 6.979, 14.931], [8.474, 1.508, 15.567], [0.197, 7.268, 14.141], [1.195, 8.168, 15.374], [2.0, 5.378, 16.91], [1.302, 5.481, 19.741], [3.56, 8.867, 14.247]]}, "structure_after_r2SCAN": {"cell_angstrom": [10.5, 10.5, 30.0], "elements": "O O Si O O O O Si O O O Si O O O Si O Si Si O O O O O O O Si O Si Si O O O Si O O Si O Si O Si O O O O Si O O Si O Si O O O O Si O O Si O O Si Si O O Si Si O Si Si O O O O Hf O O O O O O O O O Hf Hf O Hf Hf O O Hf O Hf O O O Hf O Hf Hf O O O O O O Hf Hf O O O Hf Hf O O Hf O Hf O O Hf O O O Hf O O O O Hf Hf O Hf O O O Hf O O O O Hf Hf O Pm O W O Pm O O O O O O Pm Pm O Pm O O W O O Pm O", "tags": "10001001100001100100101100100110101011111001100111110011100001001111001122121112221222121112211211212121222122111212121122221221111222112111212111111111111111111111111", "positions_angstrom": [[6.423, 9.076, 10.06], [10.329, 9.98, 5.633], [3.38, 1.358, 6.336], [6.757, 5.049, 8.53], [0.752, 9.317, 10.129], [6.169, 8.656, 5.832], [4.841, 9.188, 8.015], [5.062, 9.168, 13.245], [5.099, 5.576, 12.772], [3.032, 5.545, 5.408], [8.821, 7.913, 5.709], [7.364, 7.682, 6.376], [7.902, 3.769, 6.561], [8.45, 7.439, 10.483], [3.417, 1.78, 10.669], [0.332, 0.782, 6.451], [10.494, 8.426, 7.741], [4.32, 2.047, 9.286], [10.331, 9.633, 8.83], [9.469, 2.91, 8.557], [8.945, 4.929, 10.281], [4.723, 3.605, 9.157], [7.668, 5.828, 12.442], [5.548, 0.966, 9.387], [10.488, 4.592, 6.853], [1.016, 7.548, 5.442], [9.99, 3.852, 9.759], [3.54, 8.05, 6.07], [9.413, 3.357, 6.996], [4.371, 6.542, 11.691], [10.135, 0.478, 11.715], [0.295, 0.471, 8.055], [10.548, 2.974, 10.996], [10.304, 8.426, 6.111], [4.997, 6.116, 10.206], [1.853, 0.997, 6.015], [0.646, 9.753, 11.69], [6.474, 9.57, 13.813], [3.466, 0.302, 11.403], [6.641, 3.744, 13.823], [9.713, 1.987, 12.036], [9.912, 2.078, 6.129], [6.963, 6.157, 6.072], [6.354, 4.05, 11.088], [0.862, 4.647, 9.338], [3.625, 4.202, 6.174], [1.872, 6.428, 7.573], [2.115, -0.158, 12.202], [7.774, 8.461, 9.438], [3.786, 9.747, 10.228], [5.732, 4.735, 9.762], [10.454, 2.544, 13.389], [3.558, 1.579, 7.943], [3.666, 2.724, 5.484], [4.642, 0.178, 12.511], [5.185, 9.861, 9.414], [3.417, 1.312, 14.91], [4.324, 0.111, 5.869], [2.386, 6.914, 6.089], [5.187, 4.408, 6.541], [7.48, 7.823, 7.976], [8.826, 6.139, 11.373], [4.714, 9.126, 6.414], [2.556, 3.998, 7.397], [0.179, 8.61, 12.694], [10.272, 1.748, 14.84], [6.467, 4.725, 12.598], [4.42, 2.113, 19.042], [6.7, 4.818, 6.918], [1.29, 4.928, 7.809], [10.205, 6.183, 12.215], [8.781, 9.72, 9.247], [6.873, 6.144, 23.992], [1.623, 8.898, 22.231], [10.799, 2.22, 17.798], [1.614, 6.171, 22.04], [10.848, 7.625, 19.978], [9.965, 2.343, 19.828], [5.086, 5.67, 15.623], [5.127, 8.9, 22.22], [5.125, 0.925, 22.035], [6.873, 0.894, 23.987], [1.426, 3.647, 18.562], [3.37, 6.146, 23.986], [10.376, 10.018, 22.529], [8.621, 2.181, 23.624], [4.942, 8.916, 19.01], [8.622, 7.43, 23.622], [4.34, 1.321, 16.651], [7.406, 2.17, 19.32], [9.091, 0.809, 17.789], [5.123, 2.183, 23.618], [5.122, 3.649, 22.229], [5.238, 4.068, 19.145], [8.532, 5.904, 18.469], [10.373, 8.583, 24.056], [6.473, 7.677, 16.907], [8.862, 0.556, 19.807], [6.871, 8.586, 24.043], [4.902, 7.202, 20.2], [5.122, 7.435, 23.613], [10.513, 10.166, 20.489], [6.87, 3.335, 24.053], [3.462, 4.44, 20.396], [1.619, 3.646, 22.228], [10.37, 6.141, 23.992], [8.629, 8.895, 22.231], [2.391, 10.145, 14.91], [10.368, 4.765, 22.522], [10.369, 3.333, 24.049], [6.955, 10.229, 20.402], [10.09, 5.062, 20.381], [8.955, 7.079, 20.026], [3.369, 4.766, 22.522], [6.107, 10.821, 17.858], [3.376, 8.585, 24.043], [5.159, 0.393, 19.792], [10.376, 0.893, 24.001], [8.616, 3.93, 19.441], [2.117, 7.974, 18.077], [3.37, 3.334, 24.049], [3.376, 10.018, 22.518], [8.628, 0.919, 22.044], [5.124, 6.17, 22.036], [3.053, 7.709, 20.435], [1.621, 2.182, 23.621], [3.377, 0.894, 23.985], [1.508, 0.755, 18.522], [8.783, 8.931, 18.962], [6.763, 4.608, 20.35], [6.924, 8.89, 18.351], [6.873, 4.766, 22.523], [8.619, 3.642, 22.229], [1.62, 7.432, 23.62], [9.02, 3.457, 17.5], [6.901, 7.551, 19.983], [8.62, 6.169, 22.04], [1.69, 9.155, 19.582], [6.039, 1.744, 15.799], [3.293, 10.409, 20.416], [1.618, 0.923, 22.04], [4.644, 5.983, 18.638], [6.879, 10.018, 22.518], [7.562, 2.005, 17.161], [2.806, 6.234, 11.716], [1.524, 4.607, 12.421], [8.16, 2.084, 12.025], [3.614, 4.665, 15.67], [0.989, 5.723, 14.285], [7.463, 5.728, 16.404], [3.064, 4.098, 14.084], [6.481, 3.915, 17.575], [3.83, 3.329, 16.863], [3.352, 10.026, 16.694], [4.851, 8.044, 12.087], [0.636, 2.593, 15.891], [3.982, 7.768, 16.802], [2.226, 2.251, 20.169], [0.506, 0.318, 14.687], [6.79, 1.396, 13.659], [9.156, 7.022, 14.987], [8.665, 1.682, 15.197], [0.148, 7.262, 14.08], [1.256, 8.242, 15.086], [2.536, 5.803, 16.473], [1.741, 5.881, 19.362], [3.898, 8.84, 14.352]]}, "notes_on_the_results": {"known_limit": "Where our DFT code holds a lanthanide's 4f shell in the core, it uses pslibrary's PAW files with an added f projector. That projector was set by agreement with VASP, so a repeat in VASP isn't wholly independent. "}, "run_times": ["melt and quench of 2 cells with the learned potential PET-MAD, 64 runs (167 atoms): 3,200 to 5,192 s each on 4 vCPUs (AMD EPYC, Intel Xeon).", "r²SCAN relaxation in our DFT code, 128 runs (167 atoms): 168 to 844 s each on 16 vCPUs (AMD EPYC, Intel Xeon).", "HSE06 single point in our DFT code, 4 runs (167 atoms): 476 to 1,114 s each on 16 vCPUs (AMD EPYC, Intel Xeon)."]}